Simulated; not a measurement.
{"formula": "KMnSnCl5", "space_group": "C2/c", "property": "Mössbauer parameters", "of": {"nucleus": "119Sn"}, "method": {"name": "r²SCAN+rVV10", "program": "dft", "known_error": "In our tests its isomer shifts missed 27 measured ones by 0.12 mm/s on average, and its splittings were typically a quarter off, and too large for tin(II)."}, "notes": ["The parameters are for atoms at rest. Velocities are for the γ ray of 23.87 keV. They are calculated without the U, on the structure and in the magnetic order that r²SCAN+U+rVV10 gave. The splitting has the sign of eQVzz, for the excited level's tabulated quadrupole moment Q of −132 mb (Stone, IAEA, INDC(NDS)-0833, 2021).", "The hyperfine field rests on the calculated magnetic order, leaves out its orbital and dipolar parts, and isn't given as a value. At Sb in Pd₂MnSb it was 15% too large (Phys. Rev. C 13, OSTI 7362589).", "The isomer shift is against CaSnO₃ or SnO₂, from the density at the nucleus by a straight line that is fitted to the measured shifts of 27 sites. How well it ranks similar crystals hasn't been tested.", "Spin–orbit coupling is left out, which can move the gradients at and beside Sn. In our tests it moved some heavy elements' by next to nothing, and Bi's in Bi₂Se₃ by over half.", "The gradients are those of the magnetic state, whose order, uneven filling of the orbitals or slight distortion can give a site a gradient or an asymmetry that the structure's symmetry forbids.", "The remaining notes are on the crystal's structure and ground state.", "In our tests on five chlorides and bromides, the gap in r²SCAN with a U was up to 1.5 eV too narrow.", "r²SCAN+U+rVV10 can choose the wrong magnetic order, or give one to a crystal that really has none."], "values": {"sites": {"Sn": {"isomer_shift_mm_per_s": 4.37, "quadrupole_splitting_mm_per_s": 0.7, "Vzz_1e21_V_per_m2": -8.43, "asymmetry": 0.14, "Vzz_axis": "towards a neighbouring Cl", "contact_hyperfine_field_T": null}}}, "structure": {"cell": {"a": 8.874, "b": 12.182, "c": 9.656, "beta": 112.6}, "sites": [["K", "4e", 0, 0.3548, 0.25], ["Mn", "4e", 0, 0.6828, 0.25], ["Sn", "4a", 0, 0, 0], ["Cl", "4e", 0, 0.1042, 0.25], ["Cl", "8f", 0.1335, 0.2073, 0.6305], ["Cl", "8f", 0.1695, 0.4338, 0.947]], "relaxed_in": "r²SCAN+U+rVV10 (U = 1.7 eV on Mn)", "starting_structure": "a calculated one from the Alexandria database"}, "ground_state": {"method": "r²SCAN+U+rVV10", "program": "dft", "energy_above_hull_meV_per_atom": 83, "magnetic_order": "antiferromagnetic"}, "notes_on_the_results": {"notes": ["At Sn the calculation gives a contact hyperfine field of zero.", "By Löwdin's projections, Sn's valence shell holds 1.95 s and 1.30 p electrons, of which the p orbital along the axis of Vzz holds 0.48 electrons, and the two across it 0.41 each on average. These counts move charge from anions to cations, so they compare only between sites with like neighbours, and to about 0.03 electron. In our tests an imbalance of under 0.2 electron followed the gradient poorly. In a few test crystals an s electron was worth about +3.6 mm/s of shift, and a p electron −0.4."]}, "run_times": {"this_property": ["r²SCAN+rVV10 single point, 2 runs (16 atoms, spin-polarised): 14 s (3×3×3 k-mesh) and 49 s (84 k-points) on 16 vCPUs.", "r²SCAN+rVV10 single point with electric field gradients (16 atoms, 84 k-points, spin-polarised): 66 s on 16 vCPUs (Intel Xeon).", "r²SCAN+rVV10 single point (16 atoms, 84 k-points, spin-polarised): 1.9 min on 16 vCPUs (Intel Xeon).", "Together these used 64 vCPU-minutes."]}}